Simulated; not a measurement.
{"formula": "Ba4Ga5", "space_group": "P6_3/mmc", "property": "relaxed structure and formation energy", "method": {"name": "r²SCAN", "program": "dft", "known_error": "On alloys and other crystals with few anions or none in our tests, it missed measured formation enthalpies by 0.05 eV per atom and volumes by 1.5% on average. Its competing phases and elements may have used any of our builds. Put on one zero, their energies agreed within 0.13 meV per atom in nine of ten, but about one magnetic run in fifty ended in another state."}, "notes": ["A learned potential took the relaxation's first steps, and DFT finished it. No distortion of lower symmetry was looked for, except any that an order of spins or orbitals brings, so the crystal may be unstable against one.", "The hull is built from a list of measured and predicted phases of these elements, in the same method. Most of those were relaxed by a learned potential and then loosely by DFT, which in a few left the potential's cell as it was.", "The states at the Fermi level are averaged over about 0.1 eV.", "A label such as Ba1 counts that element's sites, in the structure's order.", "The formation energy is relative to bcc Ba and α-Ga.", "Our list of phases has no other structure of this formula, so none was compared."], "caution": "Some of these results are doubtful; see the notes after them.", "values": {"formation_energy_eV_per_atom": -0.478, "energy_above_hull_meV_per_atom": 41, "cohesive_energy_eV_per_atom": 2.96, "band_gap_eV": 0.0, "states_at_fermi_level_per_eV_per_atom": 0.49, "unenhanced_sommerfeld_coefficient_mJ_per_K2_per_mol_of_atoms": 1.15, "density_g_per_cm3": 5.43, "volume_Å3_per_atom": 30.5, "magnetic_order": "none", "kind_of_order_is_decided_in_this_method": false, "list_of_orders": [{"order": "parallel spins", "energy_meV_per_magnetic_atom": 0}, {"order": "no moments", "energy_meV_per_magnetic_atom": 5.3}], "dimensions_of_bonding": 3, "is_polar": false, "nearest_neighbours_Å": {"Ga–Ga": 2.68, "Ba–Ga": 3.47}, "neighbours": {"Ba1": "9 Ga (3 at 3.47 and 6 at 3.52 Å) and 4 Ba (1 at 3.66 and 3 at 3.71 Å)", "Ba2": "7 Ga (3 at 3.53, 3 at 3.68 and 1 at 3.71 Å) and 6 Ba (3 at 3.71 and 3 at 4.27 Å)", "Ga1": "3 Ga at 2.68 Å and 7 Ba (3 at 3.47, 3 at 3.68 and 1 at 3.71 Å)", "Ga2": "6 Ga (2 at 2.68, 2 at 2.77 and 2 at 3.24 Å) and 6 Ba (4 at 3.52 and 2 at 3.53 Å) [distorted icosahedron]"}, "lowest_mixture_of_other_formulas": [{"formula": "Ba5Ga6", "space_group": "P6_3/mcm", "share_of_atoms": 0.917, "formation_energy_eV_per_atom": -0.515, "structure_is_from": "the Materials Project"}, {"formula": "BaGa2", "space_group": "P6/mmm", "share_of_atoms": 0.083, "formation_energy_eV_per_atom": -0.577, "structure_is_from": "the Materials Project"}], "energy_above_that_mixture_meV_per_atom": 41}, "structure": {"cell": {"a": 6.012, "c": 17.541}, "sites": [["Ba", "4e", 0, 0, 0.1457], ["Ba", "4f", "1/3", "2/3", 0.0707], ["Ga", "4f", "1/3", "2/3", 0.6409], ["Ga", "6h", 0.4868, 0.9736, 0.25]], "relaxed_in": "r²SCAN", "before_relaxation": {"source": "a guess, made by putting other elements into another crystal's structure, and relaxing or resizing it with learned potentials", "space_group": "P6_3/mmc", "cell": {"a": 6.002, "c": 17.397}, "sites": [["Ba", "4e", 0, 0, 0.1449], ["Ba", "4f", "1/3", "2/3", 0.0739], ["Ga", "4f", "1/3", "2/3", 0.6341], ["Ga", "6h", 0.4945, 0.989, 0.25]]}}, "notes_on_the_results": {"notes": ["The magnetic order is undecided, since the lowest states are too close to rank with confidence. One of them has a net moment of 0.8 μB per formula unit, and the values are for another.", "This is the lowest state found from nine collinear starts. The list's distances and energies, per Ba, are from rougher runs with fewer k-points, on the structure relaxed from parallel spins. With the two compared states relaxed and with the full k-points, this state lies 0.3 meV per Ba below parallel spins."]}, "run_times": {"relaxation_and_ground_state": ["The learned potential PET-MAD, first guess at the structure, which DFT may not use (18 atoms): 11 s on 4 vCPUs (AMD EPYC).", "r²SCAN single point, 9 runs (18 atoms): from 16 s (72 k-points, light settings) to 52 s (72 k-points, spin-polarised, light settings) on 4 vCPUs (AMD EPYC), summing to 5.7 min.", "r²SCAN single point, 4 runs (18 atoms): from 7 s (192 k-points) to 25 s (72 k-points, spin-polarised, light settings) on 16 vCPUs (AMD EPYC), summing to 63 s.", "r²SCAN relaxation, 2 runs (18 atoms, 108 k-points, 5 steps): 12 s and 35 s (spin-polarised) on 16 vCPUs (AMD EPYC).", "r²SCAN single point with band energies (18 atoms, 147 k-points, bands at 63 k-points): 21 s on 16 vCPUs (AMD EPYC).", "Together these used 58 vCPU-minutes."]}}